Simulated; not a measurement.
{"formula": "CsUBr6", "space_group": "R-3m", "property": "altermagnetism and spin splitting", "method": {"name": "r²SCAN+U (U = 1 eV on uranium)", "program": "dft", "known_error": "Its classing of a given order agreed with a second analysis for all 137 antiferromagnets in our tests, so it is as sure as the calculated order and structure."}, "notes": ["These values belong to the calculated collinear order, which may well not be the real one, and another order would have others.", "The values leave out spin–orbit coupling.", "The remaining notes are on the crystal's structure and ground state.", "The moments on uranium are the spins alone, without the orbital moment, which opposes the spin and is usually as large or larger. The real moments on uranium, and their order, may be quite different, or they may vanish.", "In our tests on UO₂, CeO₂ and CeF₃, the gap in r²SCAN+U was about 1 to 3 eV too narrow (against the measured gaps in Chen and Kaltsoyannis, J. Phys. Chem. C 126, 11426, 2022; Lukens et al., Chemical Science, 2023; and Itoh et al., Journal of Luminescence, 2009).", "With spin–orbit coupling a gap in r²SCAN+U is usually too narrow, so it needn't be nearer the real one than the gap without.", "r²SCAN+U can choose the wrong magnetic order, or give one to a crystal that really has none."], "values": {"is_altermagnet": false, "largest_spin_moment_within_a_sphere_μB": 1.25}, "structure": {"cell": {"a": 7.567, "c": 20.707}, "sites": [["Cs", "3a", 0, 0, 0], ["U", "3b", 0, 0, 0.5], ["Br", "18h", 0.1671, 0.8329, 0.4245]], "relaxed_in": "r²SCAN+U (U = 1 eV on uranium)", "starting_structure": "a calculated one from the Open Quantum Materials Database"}, "ground_state": {"method": "r²SCAN+U", "program": "dft", "energy_above_hull_meV_per_atom": 25, "magnetic_order": "antiferromagnetic"}, "notes_on_the_results": {"notes": ["In the calculated order, spins are opposed in 2/3 of the U–U pairs at 7.57 Å and in 2/3 at 8.17 Å. The real crystal's pattern can be another.", "It isn't an altermagnet, since a translation takes one spin's atoms to the other's, which makes the two spins' bands the same at every k-point. None of the orders that were searched is one.", "The remaining notes are on the crystal's structure and ground state.", "The crystal lies 25 meV per atom above another structure of this formula, one built by analogy with a form of CsUCl₆, in space group R-3m too but with its atoms arranged differently.", "The spins lie 7.6 Å or more apart and hardly couple, so they would be paramagnetic at all but the lowest temperatures."]}}